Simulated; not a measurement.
{"formula": "Ti3Mn3Ge2Si", "space_group": "P-62m", "property": "plasma frequency and Fermi velocity", "method": {"name": "r²SCAN", "program": "The DFT code and BoltzTraP2 26.3.1", "known_error": "In our tests on 28 metals, its plasma frequencies missed the measured ones by 13% in the median and were mostly too high, most of all in the magnets Fe and FeSn, at 1.7 and 2.6 times the measured."}, "notes": ["BoltzTraP2 interpolated the bands from 140 irreducible k-points. The sums over the Fermi surface are at 300 K, without spin–orbit coupling. The plasma frequency is Drude's, unscreened. All electrons are taken to have one mean free path λ, which isn't calculated. Correlations that make electrons heavier are left out.", "These are the figures of the magnetic order that is given, and can change much with that order.", "The remaining notes are on the crystal's structure and ground state.", "r²SCAN can give a metal moments that are too large, or that the real one lacks, and can choose the wrong order.", "r²SCAN's large moments on Mn made several metals' volumes over 5% too large in our tests."], "structure": {"cell": {"a": 6.546, "c": 3.599}, "sites": [["Ti", "3f", 0.41, 0, 0], ["Mn", "3g", 0.7542, 0, 0.5], ["Ge", "2d", "1/3", "2/3", 0.5], ["Si", "1a", 0, 0, 0]], "relaxed_in": "r²SCAN", "starting_structure": "a calculated one from the Open Quantum Materials Database"}, "values": {"plasma_frequency_eV": 2.09, "rms_fermi_velocity_1e5_m_per_s": 2.42, "resistivity_times_mean_free_path_1e-16_ohm_m2": 31.5, "lowest_plasma_frequency_eV": 1.4, "highest_plasma_frequency_eV": 3.02, "resistivity_times_mean_free_path_along_best_axis_1e-16_ohm_m2": 16.4, "resistivity_times_mean_free_path_along_worst_axis_1e-16_ohm_m2": 58.6, "spin_polarisation_of_current_percent": 44}, "ground_state": {"method": "r²SCAN", "program": "dft", "energy_above_hull_meV_per_atom": 0, "magnetic_order": "ferrimagnetic"}, "notes_on_the_results": {"notes": ["The plasma frequency is 1.40 eV in the ab plane and 3.02 along c, with a root mean square of 2.09.", "The resistivity times λ is 58.6 × 10⁻¹⁶ Ω m² in the ab plane and 16.4 along c, with a harmonic mean of 31.5.", "The mean plasma frequency is 1.77 eV for the majority spin and 1.10 eV for the minority spin, which add in squares. In these sums the two spins have 0.31 and 0.11 states per eV and atom, with root-mean-square velocities of 2.39 and 2.51 × 10⁵ m/s. With one relaxation time, the current's spin polarisation is 44%, in favour of the majority spin."]}, "run_times": {"this_property": ["r²SCAN single point with band energies, 3 runs (9 atoms, 896 k-points, spin-polarised): from 20 s (bands at 56 k-points) to 42 s (bands at 320 k-points) on 16 vCPUs (AMD EPYC), summing to 90 s.", "BoltzTraP2, band interpolation and Boltzmann transport, 2 runs (9 atoms, 13 bands): 6 s (56 irreducible k-points) and 6 s (140 irreducible k-points) on 4 vCPUs (AMD EPYC).", "Together these used 25 vCPU-minutes."]}}